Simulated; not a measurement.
{"formula": "Ni2Ga3", "space_group": "P-3m1", "property": "pair of antisites", "of": {"defect": "Ga and Ni on each other's sites", "charge": 0}, "method": {"name": "r²SCAN supercell, relaxed in a fixed cell", "program": "dft", "known_error": "It wasn't checked against measurement; in our tests larger cells changed it by up to 0.52 eV, and may change it by more where the two atoms aren't neighbours or leave their sites."}, "notes": ["Two nearby atoms of unlike elements, from among Ga and Ni, were exchanged in a supercell of 60 atoms that repeats every 9.4 Å, and all atoms were relaxed in the fixed cell.", "An element's sites are numbered in the order in which the structure lists them."], "values": {"energy_to_exchange_two_nearby_atoms_eV": 1.87}, "structure": {"cell": {"a": 4.023, "c": 4.846}, "sites": [["Ni", "2d", "1/3", "2/3", 0.142], ["Ga", "1a", 0, 0, 0], ["Ga", "2d", "1/3", "2/3", 0.6406]], "relaxed_in": "r²SCAN", "starting_structure": "a measured one from the Crystallography Open Database"}, "ground_state": {"method": "r²SCAN", "program": "dft", "energy_above_hull_meV_per_atom": 0, "magnetic_order": "none"}, "notes_on_the_results": {"notes": ["The cheapest pair is Ga2–Ni (2.43 Å), whose exchange takes 1.87 eV.", "The mean distance to the atoms that were nearest to each site goes from 2.57 to 2.52 Å with Ni on Ga2's site (4 Ni and 4 Ga, which end at 2.37 to 2.61 Å) and from 2.53 to 2.61 Å with Ga on Ni's site (4 Ni and 7 Ga, which end at 2.37 to 2.74 Å).", "A learned potential (PET-OMat) gave DFT its first guesses, and found no other low minimum by pushing the atoms around this pair, leaving aside any in which it goes back. Also relaxed: Ga2–Ni (2.42 Å), 0.07 eV higher; Ga2–Ni (2.55 Å), 0.25 eV higher; Ga1–Ni (2.42 Å), 0.36 eV higher. Part of that comparison is only on the relaxation's coarser k-points."]}, "run_times": {"this_property": ["The learned potential PET-OMat, relaxations of a supercell with an antisite pair (60 atoms, 4 defect positions): 29 s on 16 vCPUs (AMD EPYC).", "r²SCAN relaxation in a fixed cell, 5 runs (60 atoms, 3×3×3 k-mesh, 4 steps): 37 to 96 s each on 16 vCPUs (AMD EPYC), summing to 5.0 min.", "r²SCAN single point, 10 runs (60 atoms): from 69 s to 3.5 min (both of those: 3×3×3 k-mesh, spin-polarised) on 16 vCPUs (AMD EPYC), summing to 21 min.", "r²SCAN single point, 2 runs (5 atoms): 4 s (324 k-points) and 16 s (2,352 k-points) on 4 vCPUs (AMD EPYC).", "Together these used 7.0 vCPU-hours.", "Its runs, timed or not, include those on the perfect crystal."]}}